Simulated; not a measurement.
{"series": "H2O2* → OOH* + H* on Mo(110)", "what_changes": "the layer that covers the face", "about": "These values are gathered from the members' own records, and the series may have further members that aren't given here. A pair of members is compared in the methods that have both. The methods disagree on it if two put it in opposite orders, each by more than any stated margin, and it's otherwise too close to tell if one is within that margin. Signs are counted likewise. A percentage is null where the mean size is within the margin. Agreement between methods doesn't show that they're right.", "quantities": [{"quantity": "the top above the free molecule, in eV", "methods_and_checks": ["Plane-wave PAW DFT. rev-vdW-DF2 made the structures and vibrations, from starts that learned potentials proposed, and r²SCAN+rVV10, optB88-vdW and RPBE are single points on those structures. optB88-vdW is close kin to rev-vdW-DF2, so their agreement shows little. RPBE has no dispersion, so it binds large fragments too weakly, to the slab and to each other. A star marks what is adsorbed. Energies are electronic, with no zero-point energy unless they say so. PET-MAD ran with D3 dispersion. A covered cell keeps its whole layer, and no barrier to getting through that is counted. Against 15 barriers of small molecules on Ru, Rh, Ir and NiAl, derived from measurements (three are those of functionals that match molecular beams, one of them RPBE), the mean absolute error was 0.41 eV (46% of the mean size) in rev-vdW-DF2, 0.50 (55%) in r²SCAN+rVV10, 0.35 (39%) in optB88-vdW and 0.16 (18%) in RPBE. On average rev-vdW-DF2 put the 7 from the gas 0.56 eV (77%) too low, the 5 splittings on the surface 0.29 eV (31%) too low and the 3 recombinations 0.28 eV (22%) too high. In rev-vdW-DF2, 29 differences between them of over 0.2 eV (0.87 on average) were 58% off, and 86% had the right sign. So rev-vdW-DF2 missed our pass mark (0.2 eV and 25%, with differences under 50% off and 85% right in sign). RPBE met it. Trends between faces are barely tested. No measured case had a halogen, a precursor or a large ligand, or was on Mo or a silicide. That check is of clean faces. Among spectators only two values were checked, water's binding among O on Ru and CO's barrier to burning among O on Rh (with 0.44 of a layer, against the measured 0.5), and the mean absolute error was 0.18 eV (20% of the mean size) in rev-vdW-DF2, 0.33 (37%) in r²SCAN+rVV10, 0.18 (21%) in optB88-vdW and 0.27 (30%) in RPBE. These are too few for a pass."], "members": [{"note": "On the lowest proposed path DFT couldn't converge this step's saddle, so the barrier is only an estimate, which may be too high or too low. Its own record lists doubts.", "rev-vdW-DF2": -0.66, "r²SCAN+rVV10": -0.72, "optB88-vdW": -0.68, "RPBE": 0.14}, {"note": "On the lowest proposed path DFT couldn't converge this step's saddle, so the barrier is only an estimate, which may be too high or too low. Its own record lists doubts.", "rev-vdW-DF2": -0.66, "r²SCAN+rVV10": -0.7, "optB88-vdW": -0.69, "RPBE": 0.18}, {"note": "On the lowest proposed path DFT couldn't converge this step's saddle, so the barrier is only an estimate, which may be too high or too low. Its own record lists doubts. ", "rev-vdW-DF2": -0.52, "r²SCAN+rVV10": -0.58, "optB88-vdW": -0.52, "RPBE": 0.21}, {"note": "On the lowest proposed path DFT couldn't converge this step's saddle, so the barrier is only an estimate, which may be too high or too low. Its own record lists doubts.", "rev-vdW-DF2": -1.53, "r²SCAN+rVV10": -1.71, "optB88-vdW": -1.55, "RPBE": -0.41}, {"note": "On the lowest proposed path DFT couldn't converge this step's saddle, so the barrier is only an estimate, which may be too high or too low. Its own record lists doubts.", "rev-vdW-DF2": -0.59, "r²SCAN+rVV10": -0.71, "optB88-vdW": -0.59, "RPBE": 0.4}, {"note": "On the lowest proposed path DFT couldn't converge this step's saddle, so the barrier is only an estimate, which may be too high or too low. Its own record lists doubts. ", "rev-vdW-DF2": -0.36, "r²SCAN+rVV10": -0.42, "optB88-vdW": -0.33, "RPBE": 0.43}, {"note": "On the lowest proposed path DFT couldn't converge this step's saddle, so the barrier is only an estimate, which may be too high or too low. Its own record lists doubts.", "r²SCAN+rVV10": -0.5, "optB88-vdW": -0.5, "RPBE": 0.24}, {"note": "On the lowest proposed path DFT couldn't converge this step's saddle, so the barrier is only an estimate, which may be too high or too low. Its own record lists doubts.", "rev-vdW-DF2": -1.02, "r²SCAN+rVV10": -1.02, "optB88-vdW": -1.05, "RPBE": 0.08}, {"note": "On the lowest proposed path DFT couldn't converge this step's saddle, so the barrier is only an estimate, which may be too high or too low. Its own record lists doubts.", "rev-vdW-DF2": 0.74, "r²SCAN+rVV10": 0.66, "optB88-vdW": 0.82, "RPBE": 1.78}, {"note": "On the lowest proposed path DFT couldn't converge this step's saddle, so the barrier is only an estimate, which may be too high or too low. Its own record lists doubts. ", "rev-vdW-DF2": -0.03, "r²SCAN+rVV10": -0.11, "optB88-vdW": 0.01, "RPBE": 0.92}, {"note": "On the lowest proposed path DFT couldn't converge this step's saddle, so the barrier is only an estimate, which may be too high or too low. Its own record lists doubts.", "rev-vdW-DF2": 0.04, "r²SCAN+rVV10": -0.38, "optB88-vdW": 0.22, "RPBE": 1.65}]}]}